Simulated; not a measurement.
{"formula": "Nb2VFe", "space_group": "P4/mmm", "property": "magnetic ordering temperature, exchange couplings and magnons", "method": {"name": "r²SCAN linear response, with a classical Monte Carlo", "program": "The DFT code and UppASD 6.0.2"}, "notes": ["The spins are turned slightly, with all the electrons free to relax, and the energy is mapped on E = −Σ J e·e over pairs of unit vectors, so a positive J favours parallel spins.", "The model leaves out anisotropy, which can hold a collinear order against a small gain.", "The Curie–Weiss temperature is much rougher than an ordering temperature, and can have the wrong sign where couplings compete.", "A coupling's neighbours are the number of such pairs that an atom of its first site has, on average.", "The remaining notes are on the crystal's structure and ground state.", "r²SCAN puts the magnetic metals Cr, Fe and Co too low in energy beside many of their compounds, so one that has been made can seem unstable, most of all where that element is among its competing phases.", "r²SCAN can give a metal moments that are too large, or that the real one lacks, and can choose the wrong order."], "caution": "Some of these results are doubtful; see the notes after them.", "values": {"curie_temperature_K": null, "mean_field_temperature_K": null, "curie_weiss_temperature_K": 409, "model_keeps_the_order": false, "magnon_bandwidth_meV": null, "mean_spins_with_what_they_induce_μB": {"V": 0.72, "Fe": 1.61}, "chief_couplings": [{"pair": "V–V", "distance_Å": 3.11, "neighbours": 4, "spins": "parallel", "J_meV": 1.1}, {"pair": "V–V", "distance_Å": 6.25, "neighbours": 2, "spins": "parallel", "J_meV": 1.7}, {"pair": "Fe–Fe", "distance_Å": 3.11, "neighbours": 4, "spins": "parallel", "J_meV": 27.4}, {"pair": "Fe–Fe", "distance_Å": 6.22, "neighbours": 4, "spins": "parallel", "J_meV": 8.7}, {"pair": "Fe–Fe", "distance_Å": 6.25, "neighbours": 2, "spins": "parallel", "J_meV": 8.6}, {"pair": "V–Fe", "distance_Å": 3.12, "neighbours": 2, "spins": "opposed", "J_meV": 8.1}, {"pair": "V–Fe", "distance_Å": 4.41, "neighbours": 8, "spins": "opposed", "J_meV": -0.7}, {"pair": "V–Fe", "distance_Å": 5.4, "neighbours": 8, "spins": "opposed", "J_meV": -1.8}]}, "structure": {"cell": {"a": 3.11, "c": 6.249}, "sites": [["Nb", "2g", 0, 0, 0.2544], ["V", "1c", 0.5, 0.5, 0], ["Fe", "1d", 0.5, 0.5, 0.5]], "relaxed_in": "r²SCAN", "starting_structure": "a calculated one from the Alexandria database"}, "ground_state": {"method": "r²SCAN", "program": "dft", "energy_above_hull_meV_per_atom": 81, "magnetic_order": "ferrimagnetic"}, "notes_on_the_results": {"notes": ["In this calculation it is a metal. The moment on Nb (0.36 μB) counts as induced, and not as a spin. Induced moments are by Hirshfeld's partitioning. The spins of Fe are given the atoms' own moments, by Hirshfeld's partitioning, since the DFT code's figure for the moment that turns with each is much smaller, or of the other sign. The magnons depend on that choice, and are rough.", "All of one atom's couplings add up to: V +12.5, Fe +150 meV. In such a sum each counts as positive where it favours this order. The model fades them out between 12 and 24 Å, and each sum is of the faded ones, though the chief couplings are given whole. In the model, parallel spins lie 12 meV per spin above this order, with the structure held.", "Cooled in UppASD, the model ends in a spiral or canted state, 1.7 meV per spin below this order. That gain is 4.1% of the cooled state's energy. In that state the V–Fe pairs at 3.12 Å that are opposed in this order have a mean cosine of −0.19, and the V–V pairs at 7.64 Å that are parallel in this order have a mean cosine of −0.47.", "In a classical Monte Carlo (UppASD) the cooled state orders at 349 K, against 548 K in mean field. Since that state isn't the collinear order that was calculated, neither of its temperatures is given as a value. Couplings from small turns may not hold so far from the calculated order, so they suggest only that turning some spins would lower it. Pairs with the small moments of V carry 46% of the couplings. Such moments change their size as they turn, which the model leaves out, so the temperatures are rough. In a ferrimagnet the Curie–Weiss temperature describes only the susceptibility far above the transition, and says little about the transition itself.", "The response is on a k-mesh of 1,600 points, with a smearing of 0.1 eV.", "A metal's distant couplings converge slowly. In our test on 142 metals of up to 16 atoms, by the force theorem, a k-mesh 1.5 times as fine, with the couplings faded out by 36 Å, changed the mean-field temperature by a median 1%. It changed those stiffnesses and magnon speeds that we would give as values by a median 3%, and one in ten by over 14%, and it reversed the order's stability against small turns in 9 of the metals."]}, "run_times": {"this_property": ["r²SCAN single point (4 atoms, 216 k-points, spin-polarised, light settings): 7 s on 4 vCPUs (AMD EPYC).", "r²SCAN single point with exchange couplings (4 atoms, 1,600 k-points, spin-polarised): 8.6 min on 4 vCPUs (Intel Xeon).", "UppASD, classical Heisenberg Monte Carlo temperature scan with the model's ground state (2 spins and 1,934 couplings per cell, supercells of some thousands of spins): 10 min on 4 vCPUs (AMD EPYC).", "Together these used 75 vCPU-minutes."]}}